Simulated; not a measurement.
{"formula": "Ca3Cu4Sn4", "space_group": "C2/m", "property": "Bader charges", "method": {"name": "r²SCAN, with Bader's analysis of the density", "program": "our DFT code", "known_error": "In our tests on over 100 crystals, our DFT code's and VASP's mean charges of an element differed by 0.01 e in the median, and by about 0.3 e at most, in perchlorates, where our DFT code's match a calculation with all the electrons."}, "notes": ["Sites are numbered by element in the order of the structure's list, and are given only where an element's atoms differ by 0.05 e or more.", "A Bader charge is not an oxidation state: in a salt it's usually smaller, and in an alloy it also counts how the atoms share the space.", "Our own script averages the atoms' charges, and gives any maximum of the density on a bond between two like atoms of a non-metal or metalloid to those atoms.", "Electrons between the atoms, as in an electride, count as an atom's unless the density has a maximum there.", "The values leave out spin–orbit coupling."], "values": {"mean_charges_e": {"Ca": 1.41, "Cu": -0.47, "Sn": -0.59}, "charges_of_unlike_sites_e": {"Cu1": -0.4, "Cu2": -0.53, "Sn1": -0.39, "Sn2": -0.8}, "mean_basin_volumes_Å3": {"Ca": 15.0, "Cu": 19.9, "Sn": 31.2}}, "structure": {"cell": {"a": 25.913, "b": 4.262, "c": 4.548, "beta": 96.59}, "sites": [["Ca", "2a", 0, 0, 0], ["Ca", "4i", 0.1529, 0, 0.6375], ["Cu", "4i", 0.2515, 0, 0.3265], ["Cu", "4i", 0.4014, 0, 0.9333], ["Sn", "4i", 0.3017, 0, 0.8517], ["Sn", "4i", 0.4447, 0, 0.4629]], "relaxed_in": "r²SCAN", "starting_structure": "a calculated one from the Alexandria database"}, "ground_state": {"method": "r²SCAN", "program": "our DFT code", "energy_above_hull_meV_per_atom": 46, "magnetic_order": "none"}, "notes_on_the_results": {"notes": ["The remaining notes are on the crystal's structure and ground state.", "Another structure of this formula, one from Alexandria in space group Immm, lies 7 meV per atom below the crystal."]}, "run_times": {"this_property": ["Our DFT code, r²SCAN single point with Bader charges (11 atoms, 400 k-points): 45 s on 16 vCPUs (Intel Xeon)."]}}